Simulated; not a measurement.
{"formula": "CaFeTa2N4", "space_group": "Cmcm", "property": "plasma frequency and Fermi velocity", "method": {"name": "r²SCAN", "program": "The DFT code and BoltzTraP2 26.3.1", "known_error": "In our tests on 28 metals, its plasma frequencies missed the measured ones by 13% in the median and were mostly too high, most of all in the magnets Fe and FeSn, at 1.7 and 2.6 times the measured."}, "notes": ["BoltzTraP2 interpolated the bands from 1268 irreducible k-points. The sums over the Fermi surface are at 300 K, without spin–orbit coupling, averaged over magnetic domains. The plasma frequency is Drude's, unscreened. All electrons are taken to have one mean free path λ, which isn't calculated. Correlations that make electrons heavier are left out.", "These are the figures of the magnetic order that is given, and can change much with that order.", "The remaining notes are on the crystal's structure and ground state.", "r²SCAN can give a metal moments that are too large, or that the real one lacks, and can choose the wrong order.", "r²SCAN puts the magnetic metals Cr, Fe and Co too low in energy beside many of their compounds, so this crystal's energy above the hull may be too high."], "caution": "The crystal's structure or ground state is in some doubt; see the notes after the results.", "values": {"plasma_frequency_eV": 1.57, "rms_fermi_velocity_1e5_m_per_s": 3.38, "resistivity_times_mean_free_path_1e-16_ohm_m2": 77.0, "lowest_plasma_frequency_eV": 0.83, "highest_plasma_frequency_eV": 2.35, "resistivity_times_mean_free_path_along_best_axis_1e-16_ohm_m2": 38.7, "resistivity_times_mean_free_path_along_worst_axis_1e-16_ohm_m2": 176}, "structure": {"cell": {"a": 3.097, "b": 10.681, "c": 10.786}, "sites": [["Ca", "4c", 0, 0.1093, 0.25], ["Fe", "4c", 0, 0.8426, 0.25], ["Ta", "8f", 0, 0.3694, 0.0534], ["N", "4a", 0, 0, 0], ["N", "4c", 0, 0.4447, 0.25], ["N", "8f", 0, 0.2705, 0.6088]], "relaxed_in": "r²SCAN", "starting_structure": "a calculated one from the Alexandria database"}, "ground_state": {"method": "r²SCAN", "program": "dft", "energy_above_hull_meV_per_atom": 123, "magnetic_order": "antiferromagnetic"}, "notes_on_the_results": {"notes": ["The plasma frequency is 2.35 eV along a, 1.07 along c and 0.83 along b, with a root mean square of 1.57. On their own k-mesh, these sums have 0.091 states per eV and atom at the Fermi level.", "The resistivity times λ is 38.7 × 10⁻¹⁶ Ω m² along a, 134 along c and 176 along b, with a harmonic mean of 77.0.", "The remaining notes are on the crystal's structure and ground state.", "In its magnetic order, a distortion shifts atoms by up to 0.01 Å, which is averaged out in the structure that is given.", "The ground state's bands, in r²SCAN, touch or overlap only slightly, and that functional can close a real gap."]}, "run_times": {"this_property": ["r²SCAN single point with band energies, 9 runs (32 atoms, 320 k-points, spin-polarised): from 69 s (bands at 74 k-points) to 3.9 min (bands at 423 k-points) on 16 vCPUs (AMD EPYC), summing to 25 min.", "BoltzTraP2, band interpolation and Boltzmann transport, 4 runs (32 atoms): from 4 s (14 bands, 74 irreducible k-points) to 9 s (16 bands, 1,268 irreducible k-points) on 4 vCPUs (AMD EPYC), summing to 22 s.", "Together these used 6.7 vCPU-hours."]}}